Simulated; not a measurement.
{"formula": "InAlF6", "space_group": "R-3", "property": "band gap", "method": {"name": "HSE06, without phonons or spin–orbit coupling, but for the values that name the coupling", "program": "dft"}, "notes": ["Coordinates of k are in the reciprocal axes of the conventional cell."], "structure": {"cell": {"a": 5.067, "c": 13.488}, "sites": [["In", "3a", 0, 0, 0], ["Al", "3b", 0, 0, 0.5], ["F", "18f", 0.027, 0.3944, 0.2441]], "relaxed_in": "r²SCAN", "starting_structure": "a calculated one from the Alexandria database"}, "values": {"band_gap_eV": 7.74, "gap_type": "indirect", "valence_top_at": "zone-boundary point k = (0, 0.5, 1)", "conduction_bottom_at": "Γ", "least_direct_gap_eV": 7.79, "least_direct_gap_at": "Γ", "band_gap_with_spin_orbit_eV": 7.74}, "ground_state": {"method": "r²SCAN", "program": "dft", "energy_above_hull_meV_per_atom": 0, "band_gap_eV": 6.28, "magnetic_order": "none"}, "notes_on_the_results": {"notes": ["Spin–orbit coupling doesn't change the gap in r²SCAN on this structure, and so is taken not to change HSE06's."], "on_the_method": {"known_error": "In our tests on 19 halides to which it gave over 6 eV, HSE06 was 2 eV narrower than the measured gap on average."}}, "run_times": {"this_property": ["HSE06 single point with band energies (8 atoms, 4×4×4 k-mesh, bands at 1 k-point): 9 s on 16 vCPUs (AMD EPYC).", "r²SCAN+SOC single point with band energies (8 atoms, 98 k-points, with a search for the band edges over many further k-points): 7 s on 16 vCPUs (AMD EPYC).", "Together these used 4.3 vCPU-minutes.", "Of these, the runs added for a study of the band edges with spin–orbit coupling (methods run: r²SCAN+SOC) used 1.9 vCPU-minutes.", "A calculation may also rest on runs that weren't added for it."]}}